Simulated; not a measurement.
{"formula": "Ba3TiNb4O15", "space_group": "P4bm", "property": "spin–orbit splittings at the band edges", "method": {"name": "r²SCAN with spin–orbit coupling", "program": "dft", "known_error": "In our tests on 11 semiconductors with no atom heavier than tellurium, r²SCAN's split-off energies were typically 5% under the measured ones (in Carrier and Wei, arXiv:cond-mat/0403409), while its gaps are usually too narrow, and its spin splittings have had only one test against measurement (Sakano et al., arXiv:1205.3005)."}, "notes": ["The bands, and so the gap, were made self-consistent with spin–orbit coupling, with no atom moved.", "Coordinates of k are in the reciprocal axes of the conventional cell.", "The remaining notes are on the crystal's structure and ground state.", "The gap in r²SCAN is typically 20 to 30% too narrow, by our tests."], "values": {"r²SCAN_gap_without_the_coupling_eV": 2.87, "r²SCAN_gap_with_the_coupling_eV": 2.87, "valence_top_at": "near k = (0.17, 0.17, 0.5)", "conduction_bottom_at": "X", "valence_spin_splitting_meV": 0, "valence_spin_splitting_coefficient_α_eV_Å": "under 0.05", "conduction_spin_splitting_meV": 0, "conduction_spin_splitting_coefficient_α_eV_Å": "under 0.05"}, "structure": {"cell": {"a": 12.54, "c": 4.039}, "sites": [["Ba", "2a", 0, 0, 0], ["Ba", "4c", 0.1658, 0.6658, 0.0081], ["Ti", "2b", 0.5, 0, 0.5397], ["Nb", "8d", 0.0737, 0.217, 0.5176], ["O", "2b", 0.5, 0, 0.9691], ["O", "4c", 0.2803, 0.7803, 0.4802], ["O", "8d", 0.0057, 0.6553, 0.4801], ["O", "8d", 0.0667, 0.8589, 0.4799], ["O", "8d", 0.0787, 0.2076, 0.9796]], "relaxed_in": "r²SCAN", "starting_structure": "a calculated one from the Alexandria database"}, "ground_state": {"method": "r²SCAN", "program": "dft", "energy_above_hull_meV_per_atom": 12, "magnetic_order": "none"}, "notes_on_the_results": {"notes": ["Without the coupling, neither edge is a threefold level that lies clear of the other bands, so no split-off energy is given.", "Spins at the valence edge: the band's two branches lie within 1 meV of each other. Near Z they have no splitting that is linear in k, or one with a coefficient under 0.05 eV Å.", "Spins at the conduction edge: the band's two branches lie within 1 meV of each other. Near X they have no splitting that is linear in k, or one with a coefficient under 0.05 eV Å. The fit gives about 0.038, which is too small to be resolved here."]}, "run_times": {"this_property": ["r²SCAN+SOC single point with band energies (46 atoms, 16 k-points, with a search for the band edges over many further k-points): 5.7 min on 16 vCPUs (AMD EPYC)."]}}